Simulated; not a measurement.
{"formula": "LaCeGeI2", "space_group": "P3m1", "property": "a calculation that gave no result", "of": {"calculation": "an absorption spectrum", "settings": {"gap": "HSE06", "wavelength": 589, "thickness": 500}}, "method": {"name": "an absorption spectrum, for the crystal as relaxed in r²SCAN+rVV10", "program": "dft"}, "notes": ["The remaining notes are on the crystal's structure and ground state.", "r²SCAN leaves the 4f electron of trivalent Ce at the Fermi level, which can make an insulator a metal. A partly filled 4f shell has several states in r²SCAN, and a calculation can end in one that is up to 0.1 eV per atom above the lowest.", "The ground state leaves out spin–orbit coupling, which may narrow its gap.", "Beside the open 4f shell of trivalent Ce, Eu or Yb, the gap in r²SCAN+rVV10 usually opens at the 4f levels, and was 4 to 8 times too narrow in our tests on five oxides.", "r²SCAN+rVV10 can choose the wrong magnetic order, or give one to a crystal that really has none."], "caution": "The crystal's structure or ground state is in some doubt; see the notes after the results.", "structure": {"cell": {"a": 4.441, "c": 10.849}, "sites": [["La", "1a", 0, 0, 0], ["Ce", "1b", "1/3", "2/3", 0.3074], ["Ge", "1c", "2/3", "1/3", 0.1557], ["I", "1a", 0, 0, 0.4941], ["I", "1b", "1/3", "2/3", 0.8084]], "relaxed_in": "r²SCAN+rVV10", "starting_structure": "a calculated one from the Open Quantum Materials Database"}, "ground_state": {"method": "r²SCAN+rVV10", "program": "dft", "energy_above_hull_meV_per_atom": 2, "magnetic_order": "antiferromagnetic", "kind_of_order_is_decided_in_this_method": false}, "notes_on_the_results": {"notes": ["The electrons settled in another state when the spectrum was calculated.", "The remaining notes are on the crystal's structure and ground state.", "The magnetic order is undecided, since the states that were compared may fill their orbitals differently."]}, "run_times": {"this_calculation": ["r²SCAN+rVV10 single point with independent-particle optics (10 atoms, 288 k-points, 111 empty bands, k·p interpolation between the k-points, spin-polarised): 2.2 h on 16 vCPUs (AMD EPYC)."]}}